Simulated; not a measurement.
{"formula": "Ba7Pd2In2", "space_group": "Cmmm", "property": "relaxed structure and formation energy", "method": {"name": "r²SCAN", "program": "dft", "known_error": "On alloys and other crystals with few anions or none in our tests, it missed measured formation enthalpies by 0.05 eV per atom and volumes by 1.5% on average. Its competing phases and elements may have used any of our builds. Put on one zero, their energies agreed within 0.13 meV per atom in nine of ten, but about one magnetic run in fifty ended in another state."}, "notes": ["A learned potential took the relaxation's first steps, and DFT finished it. No distortion of lower symmetry was looked for, except any that an order of spins or orbitals brings, so the crystal may be unstable against one.", "The hull is built from a list of measured and predicted phases of these elements, in the same method. Most of those were relaxed by a learned potential and then loosely by DFT, which in a few left the potential's cell as it was.", "In our tests the cohesive energies of 22 transition metals missed by 0.4 eV per atom on average, and a compound carries its elements' errors in proportion.", "The states at the Fermi level are averaged over about 0.1 eV.", "A label such as Ba1 counts that element's sites, in the structure's order.", "The formation energy is relative to bcc Ba, fcc Pd (ferromagnetic in r²SCAN, unlike the real metal; the moments lower that metal by about 10 meV per Pd atom) and tetragonal In.", "Our list of phases has no other structure of this formula, so none was compared."], "caution": "Some of these results are doubtful; see the notes after them.", "values": {"formation_energy_eV_per_atom": -0.399, "energy_above_hull_meV_per_atom": 79, "cohesive_energy_eV_per_atom": 2.88, "band_gap_eV": 0.0, "states_at_fermi_level_per_eV_per_atom": 0.9, "unenhanced_sommerfeld_coefficient_mJ_per_K2_per_mol_of_atoms": 2.12, "density_g_per_cm3": 5.0, "volume_Å3_per_atom": 42.37, "magnetic_order": "none", "dimensions_of_bonding": 3, "is_polar": false, "nearest_neighbours_Å": {"In–In": 2.9, "Ba–Pd": 3.13}, "neighbours": {"Ba1": "2 Pd at 3.77 Å (180° apart), 4 In at 4.26 Å and 8 Ba at 4.44 Å", "Ba2": "2 Pd at 3.30 Å (105° apart), 2 In at 3.69 Å and 6 Ba (4 at 3.93, 1 at 3.98 and 1 at 4.02 Å)", "Ba3": "2 Pd at 3.13 Å (97° apart), 2 In at 3.82 Å and 8 Ba at 3.85 to 4.55 Å", "Pd": "7 Ba (4 at 3.13, 2 at 3.30 and 1 at 3.77 Å)", "In": "1 In at 2.90 Å and 8 Ba (2 at 3.69, 4 at 3.82 and 2 at 4.26 Å)"}, "lowest_mixture_of_other_formulas": [{"formula": "Ba5Pd2In", "space_group": "I4/mcm", "share_of_atoms": 0.727, "formation_energy_eV_per_atom": -0.494, "structure_is_from": "Alexandria"}, {"formula": "Ba28In11", "space_group": "Imm2", "share_of_atoms": 0.209, "formation_energy_eV_per_atom": -0.395, "structure_is_by_analogy": true}, {"formula": "BaIn", "space_group": "Cmcm", "share_of_atoms": 0.064, "formation_energy_eV_per_atom": -0.579, "structure_is_from": "the Materials Project"}], "energy_above_that_mixture_meV_per_atom": 79}, "structure": {"cell": {"a": 9.105, "b": 12.792, "c": 8.003}, "sites": [["Ba", "2a", 0, 0, 0], ["Ba", "4l", 0, 0.5, 0.2511], ["Ba", "8m", 0.25, 0.25, 0.2594], ["Pd", "4i", 0, 0.2951, 0], ["In", "4h", 0.1593, 0, 0.5]], "relaxed_in": "r²SCAN", "before_relaxation": {"source": "a calculated one from the Alexandria database", "space_group": "Cmmm", "cell": {"a": 9.168, "b": 12.848, "c": 8.126}, "sites": [["Ba", "2a", 0, 0, 0], ["Ba", "4l", 0, 0.5, 0.2493], ["Ba", "8m", 0.25, 0.25, 0.2597], ["Pd", "4i", 0, 0.2949, 0], ["In", "4h", 0.1613, 0, 0.5]]}}, "notes_on_the_results": {"notes": ["In a separate calculation of its elastic constants at 0 K, a strain lowered the structure's energy, so it came out mechanically unstable. These values are for it undistorted.", "No moments survive from a start with parallel spins."]}, "run_times": {"relaxation_and_ground_state": ["The learned potential PET-MAD, first guess at the structure, which DFT may not use (11 atoms): 17 s on 4 vCPUs (AMD EPYC).", "r²SCAN single point, 3 runs (11 atoms): from 18 s (72 k-points, light settings) to 54 s (72 k-points, spin-polarised, light settings) on 4 vCPUs (Intel Xeon), summing to 2.0 min.", "r²SCAN relaxation, 2 runs (11 atoms): 10 s (192 k-points, 3 steps) and 17 s (105 k-points, 6 steps) on 16 vCPUs.", "r²SCAN single point with band energies (11 atoms, 90 k-points, bands at 106 k-points): 11 s on 16 vCPUs (AMD EPYC).", "Together these used 19 vCPU-minutes."]}}